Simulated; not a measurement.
{"reaction": "GaMe3 + NH3 → GaMe2(NH2) + CH4", "what": "Exchange of Me in trimethylgallium (TMGa) with NH3, in the gas", "ligands": {"Me": "methyl", "NH2": "amido"}, "about": "Each species is calculated as one uncharged molecule in vacuum, in its lowest form found, whatever its form in a real solid, liquid or vapour. Molecules are chosen to fill series, and some have never been made.", "series": ["Exchange of Me in MMe3 with NH3, in the gas", "Exchange of X in GaMe2X with NH3, in the gas", "Exchange of X in GaX3 with NH3, in the gas", "Exchange of Me in GaMe2Z with NH3, in the gas", "Exchange of Me in GaMe3 with a co-reactant, in the gas"], "method": {"program": "The DFT code, in Gaussian basis sets, with all electrons and scalar relativity (X2C).", "structures": "Shapes, conformers and spins were searched with the learned potential OrbMol-v2. The lowest few of each spin were then relaxed in PBE0-D3(BJ), which also gave the harmonic vibrations. That used x2c-TZVPPall on C and H, and the energies' basis on other atoms.", "energies": "Single points on those structures, each with a search for lower electronic states, in x2c-TZVPPall (quadruple zeta from K on) with added diffuse functions, and with no counterpoise correction. Open shells are unrestricted, and so is a singlet where that lowers it. Each species has the spin that is lowest in ωB97M-V, which is the main method. ωB97M(2) is a double hybrid.", "CCSD(T)": "On restricted Hartree–Fock orbitals, in x2c-TZVPPall, plus MP2's change on going to x2c-QZVPPall with added diffuse functions. Hf to Hg instead have cc-pwCVTZ-PP and cc-pwCVQZ-PP, with core potentials. The valence is correlated, with any shells just under it, and the rest is frozen. It isn't extrapolated to a complete basis.", "thermal_terms": "An ideal gas at 1 bar, of rigid rotors with PBE0-D3(BJ)'s unscaled harmonic vibrations. The entropy of modes under about 100 cm⁻¹ is damped by Grimme's formula. Only one conformer counts, so entropies and free energies of floppy molecules are rough. All the methods share these terms, and the spin–orbit shift.", "charges_and_bond_orders": "Intrinsic charges and spin populations come from the DFT code's own form of intrinsic atomic orbitals, and bond orders are Wiberg–Mayer indices in similar orbitals.", "spin_orbit_coupling": "Only degenerate radicals' first-order lowering is counted, from their PBE0 orbitals, or for a free atom from the DFT code's built-in PBE atom."}, "check_against_measurements": "This reaction counts as unchecked, as the check had too few cases like it. On 30 measured exchange enthalpies (nearly all the mean, per ligand, of replacing all of a centre's halides, methyls or hydrides with HF or water), ωB97M-V is off by a mean of 5 kJ/mol (11%), and passes the marks that were set beforehand.", "check_of_the_search": "Of 139 random reactions that were searched again, with 2.5 times the effort and other random starts, 0 of 263 species and 2 of 32 saddles came out over 4 kJ/mol lower. The largest fall in a barrier was 41 kJ/mol (13%). The reaction enthalpies moved by a mean of 0.1 kJ/mol (0.04%). That leaves out 1 whose repeat hadn't ended.", "products_less_reactants": {"enthalpy_at_298_K_kJ_per_mol": {"ωB97M-V": -63.7, "PBE0-D3(BJ)": -61.7, "r²SCAN-D4": -67.5, "ωB97M(2)": -66.9, "CCSD(T)": -67.1}, "agreement": "The 5 values agree on its sign. They span 6 kJ/mol, or 9% of ωB97M-V's.", "its_parts_kJ_per_mol": {"ωB97M-V electronic energy": -64.4, "spin–orbit shift": 0.0, "PBE0-D3(BJ) zero-point energy": 1.9, "heating to 298 K": -1.1}, "PBE0-D3(BJ)_entropy_at_298_K_J_per_mol_K": -9, "ωB97M-V_Gibbs_energy_at_1_bar_kJ_per_mol": {"298 K": -61, "500 K": -60, "700 K": -60}, "D3(BJ)_dispersion's_part_of_PBE0's_value_kJ_per_mol": 0.7}, "barrier": {"path": "One step, in the reactant's spin, in which one molecule of the co-reactant binds to the centre, and passes a hydrogen to the leaving ligand's donor atom. No other mechanism was searched, and one may be faster. Any complex of the two reactants isn't calculated here. Where a Lewis acid meets a base such as NH3 or H2O, the barrier from their complex can be higher by 100 kJ/mol or more.", "search": "It's the lowest found in 16 tries with the learned potential OrbMol-v2, refined in PBE0-D3(BJ). Only the potential's own saddle, which lies close by, was followed downhill to both sides.", "check_against_measurements": "This kind of step is unchecked, as the check had no such case. A check on 9 measured activation energies (of β-hydride elimination from alkyls of B, Al and Ga, and of the decay of SiH4, Si2H6 and GeH4) missed its marks, as only 5 gave a saddle in PBE0. With ωB97M-V added for such saddles, 9 of the same cases give one, and ωB97M-V is off by a mean of 10 kJ/mol (6.3%), and most on Si2H6, whose saddle lies under its products. Its changes between like molecules are 83% off, and too few are clear for a verdict.", "from_the_separate_reactants_to_the_saddle_without_tunnelling": {"enthalpy_at_298_K_kJ_per_mol": {"ωB97M-V": 71.9, "PBE0-D3(BJ)": 58.9, "r²SCAN-D4": 51.6, "ωB97M(2)": 72.7, "CCSD(T)": 71.9}, "agreement": "The 5 values agree on its sign. They span 21 kJ/mol, or 29% of ωB97M-V's.", "its_parts_kJ_per_mol": {"ωB97M-V electronic energy": 80.1, "spin–orbit shift": 0.0, "PBE0-D3(BJ) zero-point energy": -2.5, "heating to 298 K": -5.7}, "PBE0-D3(BJ)_entropy_at_298_K_J_per_mol_K": -153, "ωB97M-V_Gibbs_energy_at_1_bar_kJ_per_mol": {"298 K": 117, "500 K": 147, "700 K": 176}, "D3(BJ)_dispersion's_part_of_PBE0's_value_kJ_per_mol": -9.4}, "saddle_in_PBE0-D3(BJ)": {"imaginary_wavenumber_cm⁻¹": 1495, "breaking": [{"bond": "N–H", "length_Å": 1.332, "order": 0.4}, {"bond": "Ga–C", "length_Å": 2.266, "order": 0.35}], "forming": [{"bond": "C–H", "length_Å": 1.415, "order": 0.39}, {"bond": "Ga–N", "length_Å": 1.996, "order": 0.56}], "moving_hydrogen's_intrinsic_charge_e": 0.29, "centre's_intrinsic_charge_e": 0.96, "atoms_Å": "Ga 0.000 0.000 0.000; C -1.206 -0.103 -1.536; H -1.867 -0.968 -1.460; H -0.649 -0.183 -2.471; H -1.826 0.795 -1.594; C 1.494 1.222 0.316; H 2.198 1.209 -0.517; H 2.036 0.953 1.224; H 1.130 2.246 0.428; C 0.795 -2.096 0.332; H 1.563 -2.340 1.069; H 0.202 -2.988 0.116; H 1.340 -1.872 -0.596; N -0.918 -0.502 1.700; H -0.113 -1.433 1.190; H -0.651 -0.060 2.567; H -1.913 -0.681 1.703"}}, "rates": {"method": "Transition-state theory for this one path, with no tunnelling or recrossing, for a free precursor molecule in 100 Pa of the co-reactant. It's capped where the step or its reverse would outrun the collisions of hard spheres 5 Å across. Where the two bind by over about 90 kJ/mol, most of the precursor can be held as their complex, and reacts more slowly than this. It's the forward rate alone, in the high-pressure limit, so a small molecule at a reactor's pressure can be far slower, and a surface far faster. The rates aren't checked against measurements, and an error of 10 kJ/mol changes one 8-fold at 300 °C. The methods share their entropies, whose error can be tenfold too, and isn't in the spread.", "200 °C": {"log10_of_the_rate_per_s": {"ωB97M-V": -5.8, "PBE0-D3(BJ)": -4.4, "r²SCAN-D4": -3.6, "ωB97M(2)": -5.9, "CCSD(T)": -5.8}, "spread_across_methods_in_powers_of_ten": 2.3, "in_ωB97M-V": {"set_by": "the saddle", "ΔH_kJ_per_mol": 73, "log10_of_the_prefactor_of_exp(−ΔH/RT)_per_s": 2.2}}, "300 °C": {"log10_of_the_rate_per_s": {"ωB97M-V": -4.3, "PBE0-D3(BJ)": -3.1, "r²SCAN-D4": -2.5, "ωB97M(2)": -4.4, "CCSD(T)": -4.3}, "spread_across_methods_in_powers_of_ten": 1.9, "in_ωB97M-V": {"set_by": "the saddle", "ΔH_kJ_per_mol": 73, "log10_of_the_prefactor_of_exp(−ΔH/RT)_per_s": 2.4}}, "400 °C": {"log10_of_the_rate_per_s": {"ωB97M-V": -3.2, "PBE0-D3(BJ)": -2.2, "r²SCAN-D4": -1.6, "ωB97M(2)": -3.3, "CCSD(T)": -3.2}, "spread_across_methods_in_powers_of_ten": 1.6, "in_ωB97M-V": {"set_by": "the saddle", "ΔH_kJ_per_mol": 74, "log10_of_the_prefactor_of_exp(−ΔH/RT)_per_s": 2.6}}}, "species": [{"species": "GaMe3", "name": "trimethylgallium (TMGa)", "formula": "C3H9Ga", "spin": "singlet", "starts_relaxed": {"by the learned potential": 16, "by DFT, until clearly higher": 1}, "in_PBE0-D3(BJ)": {"bonds_to_the_centre": [{"ligand": "Me", "count": 3, "distances_Å": {"Ga–C": 1.963}, "bond_order": 0.87, "relaxed_force_constant_N_per_m": 228, "ligand's_intrinsic_charge_e": -0.32}], "angles_degrees": {"C–Ga–C": [119, 120, 121]}, "centre's_charge_e": {"intrinsic": 0.96, "Bader": 1.32}, "dipole_moment_D": 0.02, "highest_filled_level_eV": -7.41, "orbital_gap_eV": 6.9, "zero_point_energy_kJ_per_mol": 279.1, "entropy_at_298_K_J_per_mol_K": 363, "strongest_harmonic_infrared_bands_[cm⁻¹,km/mol]": [[578, 88], [742, 48], [769, 67], [778, 57], [1222, 43]], "atoms_Å": "Ga 0.000 0.000 0.000; C -1.648 0.258 -1.034; H -2.503 -0.160 -0.495; H -1.580 -0.283 -1.982; H -1.853 1.307 -1.251; C 1.175 1.512 0.440; H 2.030 1.514 -0.244; H 1.577 1.424 1.451; H 0.670 2.474 0.342; C 0.517 -1.806 0.576; H 0.737 -1.819 1.646; H -0.250 -2.553 0.368; H 1.435 -2.108 0.063"}}, {"species": "NH3", "name": "ammonia", "formula": "H3N", "smiles": "N", "spin": "singlet"}, {"species": "GaMe2(NH2)", "name": "amidodimethylgallium", "formula": "C2H8GaN", "spin": "singlet", "starts_relaxed": {"by the learned potential": 24, "by DFT, until clearly higher": 1}, "in_PBE0-D3(BJ)": {"bonds_to_the_centre": [{"ligand": "Me", "count": 2, "distances_Å": {"Ga–C": 1.954}, "bond_order": 0.88, "relaxed_force_constant_N_per_m": 236, "ligand's_intrinsic_charge_e": -0.31}, {"ligand": "NH2", "count": 1, "distances_Å": {"Ga–N": 1.816}, "bond_order": 1.05, "relaxed_force_constant_N_per_m": 359, "ligand's_intrinsic_charge_e": -0.34}], "angles_degrees": {"C–Ga–C": [127], "C–Ga–N": [116]}, "centre's_charge_e": {"intrinsic": 0.95, "Bader": 1.42}, "dipole_moment_D": 0.13, "highest_filled_level_eV": -7.02, "orbital_gap_eV": 6.63, "zero_point_energy_kJ_per_mol": 254.1, "entropy_at_298_K_J_per_mol_K": 360, "strongest_harmonic_infrared_bands_[cm⁻¹,km/mol]": [[271, 141], [599, 38], [688, 83], [766, 77], [776, 52]], "atoms_Å": "Ga 0.000 0.000 0.000; C -0.035 -1.938 0.251; H 0.243 -2.183 1.279; H -1.029 -2.348 0.070; H 0.675 -2.435 -0.411; C -1.507 1.236 0.142; H -1.174 2.244 0.392; H -2.037 1.286 -0.813; H -2.223 0.906 0.896; N 1.611 0.731 -0.411; H 2.460 0.205 -0.531; H 1.768 1.714 -0.547"}}, {"species": "CH4", "name": "methane", "formula": "CH4", "smiles": "C", "spin": "singlet"}], "run_times": ["search over shapes, conformers and spins, with the learned potential OrbMol-v2, 4 runs (4 to 13 atoms): 11 to 40 s each on 4 vCPUs (AMD EPYC).", "PBE0-D3(BJ) relaxations and vibrations, in the DFT code, 4 runs (4 to 13 atoms): 7 to 56 s each on 4 vCPUs (AMD EPYC).", "single points in four functionals, with PBE0's charges and bond orders, in the DFT code, 4 runs (4 to 13 atoms): 14 to 65 s each on 4 vCPUs (AMD EPYC).", "CCSD(T) in a triple-zeta basis, and MP2 in a quadruple-zeta one, in the DFT code, 3 runs (12 to 17 atoms): 15 to 71 s each on 16 vCPUs (AMD EPYC).", "CCSD(T) in a triple-zeta basis, and MP2 in a quadruple-zeta one, in the DFT code, 2 runs (4 to 5 atoms): 3 to 5 s each on 4 vCPUs (AMD EPYC).", "search for the saddle point, with the learned potential OrbMol-v2 (17 atoms): 139 s on 4 vCPUs (Intel Xeon).", "PBE0-D3(BJ) saddle search and vibrations, in the DFT code (17 atoms): 35 s on 8 vCPUs (AMD EPYC).", "single points in four functionals, with PBE0's charges and bond orders, in the DFT code (17 atoms): 49 s on 8 vCPUs (AMD EPYC)."]}